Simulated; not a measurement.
{"formula": "CaF2", "space_group": "P4_2/mnm", "property": "large polarons", "method": {"name": "r²SCAN, by Fröhlich's model and Feynman's solution of it, from the band masses, the Born charges and the vibrations at Γ", "program": "dft", "known_error": "In our tests on six simple semiconductors and halides, the electrons' coupling lay within 20% of the value that follows from measurements in five (listed by Devreese, arXiv:cond-mat/0004497) and was half of it in CuCl (whose measured phonon we took from memory), and holes, edges of d or f bands and compounds of Pb, Bi or Po weren't tested."}, "notes": ["Masses are in electron masses, at the polar phonons' energy from each band edge, and α is the Fröhlich coupling. The model leaves out short-range forces, which can trap a carrier whatever its α.", "The remaining notes are on the crystal's structure and ground state.", "The gap of a halide in r²SCAN is typically 25 to 35% too narrow, by our tests."], "caution": "Some of these results are doubtful; see the notes after them.", "structure": {"cell": {"a": 5.165, "c": 3.561}, "sites": [["Ca", "2a", 0, 0, 0], ["F", "4f", 0.3075, 0.3075, 0]], "relaxed_in": "r²SCAN", "starting_structure": "a calculated one from the Open Quantum Materials Database"}, "values": {"electron_frohlich_coupling": 4.33, "electron_polaron_binding_meV": 238, "electron_polaron_mass_m_e": 1.8, "hole_frohlich_coupling": 12.2, "hole_polaron_binding_meV": null, "hole_polaron_mass_m_e": null, "mean_longitudinal_polar_phonon_meV": 52}, "ground_state": {"method": "r²SCAN", "program": "dft", "energy_above_hull_meV_per_atom": 83, "magnetic_order": "none"}, "notes_on_the_results": {"notes": ["ε∞ is 2.02 and ε₀ is 6.31, and 1/ε∞ − 1/ε₀, as a mean over directions, is 0.335. The longitudinal polar modes that screen most lie between 22 and 62 meV.", "Electrons, at Γ: the conductivity mass is 0.61, and α uses ⟨√m⟩² = 0.61. Summed over the polar modes, α is 4.33, and with a mean phonon of 52 meV the length √(ħ/2mω) is 11.0 Å. The polaron is bound by 238 meV, and its mass is 1.8.", "Holes, at Γ: the conductivity mass is 4.8, and α uses ⟨√m⟩² = 4.8. Summed over the polar modes, α is 12.20, and with a mean phonon of 52 meV the length √(ħ/2mω) is 3.9 Å. The polaron is bound by 962 meV, and its mass is 1500. The polaron's binding and mass count as no value, since so strongly coupled a carrier may well trap itself and hop, which a large polaron's model doesn't describe.", "The remaining notes are on the crystal's structure and ground state.", "The crystal's relaxation began in space group Pnnm with 6 atoms in the primitive cell, and ended within 0.03 Å of the higher symmetry of space group P4_2/mnm.", "The crystal lies 83 meV per atom above another structure of this formula, a measured one (COD 2300449) in space group Fm-3m."]}, "run_times": {"this_property": ["r²SCAN DFPT Γ-point phonons, permittivity and Born charges with their ground state (6 atoms, 120 k-points, further k-points of its own for the field's response): 16 s on 16 vCPUs (Intel Xeon).", "r²SCAN single point with band energies (6 atoms, 120 k-points, bands at 56 k-points): 6 s on 4 vCPUs (Intel Xeon).", "Together these used 4.7 vCPU-minutes."]}}